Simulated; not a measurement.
{"formula": "YRu4Sn6", "space_group": "I-42m", "property": "relaxed structure and formation energy", "method": {"name": "r²SCAN", "program": "dft", "known_error": "On alloys and other crystals with few anions or none in our tests, it missed measured formation enthalpies by 0.05 eV per atom and volumes by 1.5% on average."}, "notes": ["A learned potential took the relaxation's first steps, and DFT finished it. No distortion of lower symmetry was looked for, except any that an order of spins or orbitals brings, so the crystal may be unstable against one.", "The values with spin–orbit coupling rest on a further run, with no atom moved. All the others leave it out.", "The hull is built from a list of measured and predicted phases of these elements, in the same method. Most of those were relaxed by a learned potential and then loosely by DFT, which in a few left the potential's cell as it was.", "In our tests the cohesive energies of 22 transition metals missed by 0.4 eV per atom on average, and a compound carries its elements' errors in proportion.", "The states at the Fermi level are averaged over about 0.1 eV.", "A label such as Sn1 counts that element's sites, in the structure's order.", "Our list of phases has no other structure of this formula, so none was compared.", "r²SCAN puts grey tin, the reference for Sn, about 0.1 eV per atom too far below white tin, the metal (against the real difference in Mehl et al., arXiv:2010.07168). So a metal's formation energy can be about 0.1 eV too high for each Sn atom, as our fit to measured intermetallics also finds, with a wide scatter. That changes its energy above the hull only where elemental Sn is a competing phase."], "structure": {"cell": {"a": 6.866, "c": 9.802}, "sites": [["Y", "2a", 0, 0, 0], ["Ru", "8i", 0.1743, 0.1743, 0.4227], ["Sn", "4c", 0, 0.5, 0], ["Sn", "8i", 0.1743, 0.1743, 0.7063]], "relaxed_in": "r²SCAN", "before_relaxation": {"source": "a calculated one from the Materials Project", "space_group": "I-42m", "cell": {"a": 6.872, "c": 9.818}, "sites": [["Y", "2a", 0, 0, 0], ["Ru", "8i", 0.174, 0.174, 0.4226], ["Sn", "4c", 0, 0.5, 0], ["Sn", "8i", 0.1744, 0.1744, 0.7063]]}}, "values": {"formation_energy_eV_per_atom": -0.329, "energy_above_hull_meV_per_atom": 0, "cohesive_energy_eV_per_atom": 4.77, "band_gap_eV": 0.0, "states_at_fermi_level_per_eV_per_atom": 0.63, "unenhanced_sommerfeld_coefficient_mJ_per_K2_per_mol_of_atoms": 1.48, "density_g_per_cm3": 8.66, "volume_Å3_per_atom": 21.0, "magnetic_order": "none", "formation_energy_with_spin_orbit_eV_per_atom": -0.327, "band_gap_with_spin_orbit_eV": 0.0, "states_at_fermi_level_with_spin_orbit_per_eV_per_atom": 0.64, "dimensions_of_bonding": 3, "is_polar": false, "nearest_neighbours_Å": {"Ru–Sn": 2.58, "Y–Ru": 3.25}, "neighbours": {"Y": "4 Ru at 3.25 Å and 12 Sn (4 at 3.34, 4 at 3.43 and 4 at 3.75 Å)", "Ru": "6 Sn at 2.58 to 2.78 Å, 2 Ru at 2.83 Å and 1 Y at 3.25 Å", "Sn1": "4 Ru at 2.65 Å, 4 Sn at 3.24 Å and 2 Y at 3.43 Å", "Sn2": "4 Ru (1 at 2.58, 2 at 2.71 and 1 at 2.78 Å), 3 Sn (2 at 3.24 and 1 at 3.38 Å) and 2 Y at 3.34 and 3.75 Å [4 more Sn at 3.69 Å]"}, "lowest_mixture_of_other_formulas": [{"formula": "Ru2Sn3", "space_group": "P-4c2", "share_of_atoms": 0.606, "formation_energy_eV_per_atom": -0.151, "structure_is_from": "the Materials Project"}, {"formula": "YRuSn2", "space_group": "Cmcm", "share_of_atoms": 0.364, "formation_energy_eV_per_atom": -0.559, "structure_is_from": "OQMD"}, {"formula": "Ru", "share_of_atoms": 0.03}], "energy_above_that_mixture_meV_per_atom": -35}, "notes_on_the_results": {"notes": ["The formation energy is relative to hcp Y (ferromagnetic in r²SCAN, unlike the real metal; the moments lower it by about 40 meV per atom), hcp Ru and grey Sn.", "The relaxed crystal is itself among the listed phases, one from the Materials Project, and the Materials Project or the COD lists a sample in its space group.", "No lower state came from starting with parallel or opposed spins."]}, "run_times": {"relaxation_and_ground_state": ["r²SCAN single point, 8 runs (11 atoms): from 8 s (144 k-points, light settings) to 1.7 min (5×5×5 k-mesh, spin-polarised, light settings) on 4 vCPUs (AMD EPYC), summing to 5.3 min.", "r²SCAN single point, 4 runs (spin-polarised, light settings): from 35 s to 57 s (both of those: 22 atoms, 72 k-points) on 16 vCPUs (AMD EPYC), summing to 3.1 min.", "r²SCAN relaxation (11 atoms, 200 k-points, 5 steps): 22 s on 16 vCPUs (AMD EPYC).", "r²SCAN single point with band energies (11 atoms, 200 k-points, bands at 106 k-points): 18 s on 16 vCPUs (AMD EPYC).", "r²SCAN single point with density of states (11 atoms, 75 k-points, 600-point k-mesh for the density of states): 26 s on 4 vCPUs (AMD EPYC).", "r²SCAN+SOC single point with density of states (11 atoms, 75 k-points, 600-point k-mesh for the density of states): 69 s on 16 vCPUs (AMD EPYC).", "Together these used 1.7 vCPU-hours."]}}